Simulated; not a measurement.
{"formula": "MgZr2Rh", "space_group": "P4mm", "property": "relaxed structure and formation energy", "method": {"name": "r²SCAN", "program": "dft", "known_error": "On alloys and other crystals with few anions or none in our tests, it missed measured formation enthalpies by 0.05 eV per atom and volumes by 1.5% on average. Its competing phases and elements may have used any of our builds. Put on one zero, their energies agreed within 0.13 meV per atom in nine of ten, but about one magnetic run in fifty ended in another state."}, "notes": ["A learned potential took the relaxation's first steps, and DFT finished it. No distortion of lower symmetry was looked for, except any that an order of spins or orbitals brings, so the crystal may be unstable against one.", "The hull is built from a list of measured and predicted phases of these elements, in the same method. Most of those were relaxed by a learned potential and then loosely by DFT, which in a few left the potential's cell as it was.", "In our tests the cohesive energies of 22 transition metals missed by 0.4 eV per atom on average, and a compound carries its elements' errors in proportion.", "The states at the Fermi level are averaged over about 0.1 eV.", "A label such as Zr1 counts that element's sites, in the structure's order.", "The formation energy is relative to hcp Mg, ω-Zr (lower in r²SCAN than its usual form) and fcc Rh.", "Our list of phases has no other structure of this formula, so none was compared."], "structure": {"cell": {"a": 3.251, "c": 7.445}, "sites": [["Mg", "1a", 0, 0, 0], ["Zr", "1a", 0, 0, 0.4146], ["Zr", "1b", 0.5, 0.5, 0.6974], ["Rh", "1b", 0.5, 0.5, 0.2122]], "relaxed_in": "r²SCAN", "before_relaxation": {"source": "a calculated one from the Alexandria database", "space_group": "P4mm", "cell": {"a": 3.275, "c": 7.409}, "sites": [["Mg", "1a", 0, 0, 0], ["Zr", "1a", 0, 0, 0.4186], ["Zr", "1b", 0.5, 0.5, 0.7004], ["Rh", "1b", 0.5, 0.5, 0.2129]]}}, "values": {"formation_energy_eV_per_atom": -0.421, "energy_above_hull_meV_per_atom": 26, "cohesive_energy_eV_per_atom": 5.05, "band_gap_eV": 0.0, "states_at_fermi_level_per_eV_per_atom": 0.4, "unenhanced_sommerfeld_coefficient_mJ_per_K2_per_mol_of_atoms": 0.94, "density_g_per_cm3": 6.54, "volume_Å3_per_atom": 19.67, "magnetic_order": "none", "dimensions_of_bonding": 3, "is_polar": true, "nearest_neighbours_Å": {"Zr–Rh": 2.75, "Mg–Rh": 2.79, "Zr–Zr": 3.12}, "neighbours": {"Mg": "4 Rh at 2.79 Å, 5 Zr (1 at 3.09 and 4 at 3.22 Å) and 4 Mg at 3.25 Å", "Zr1": "4 Rh at 2.75 Å, 1 Mg at 3.09 Å and 8 Zr (4 at 3.12 and 4 at 3.25 Å)", "Zr2": "8 Zr (4 at 3.12 and 4 at 3.25 Å) and 4 Mg at 3.22 Å", "Rh": "4 Zr at 2.75 Å and 4 Mg at 2.79 Å"}, "shortest_distances_of_other_pairs_Å": {"Rh–Rh": 3.25}, "lowest_mixture_of_other_formulas": [{"formula": "MgZr", "space_group": "P4/nmm", "share_of_atoms": 0.5, "formation_energy_eV_per_atom": -0.023, "structure_is_from": "OQMD"}, {"formula": "ZrRh", "space_group": "Pnma", "share_of_atoms": 0.5, "formation_energy_eV_per_atom": -0.871, "structure_is_from": "the Materials Project"}], "energy_above_that_mixture_meV_per_atom": 26}, "notes_on_the_results": {"notes": ["No lower state came from starting with parallel or opposed spins."]}, "run_times": {"relaxation_and_ground_state": ["The learned potential PET-MAD, first guess at the structure, which DFT may not use (4 atoms): 10 s on 4 vCPUs (AMD EPYC).", "r²SCAN single point, 11 runs: from 6 s (4 atoms, 512 k-points, light settings) to 21 s (8 atoms, 256 k-points, spin-polarised, light settings) on 4 vCPUs (AMD EPYC), summing to 2.1 min.", "r²SCAN relaxation (4 atoms, 486 k-points, 5 steps): 13 s on 4 vCPUs (AMD EPYC).", "r²SCAN relaxation (4 atoms, 2,700 k-points, 5 steps): 15 s on 16 vCPUs (AMD EPYC).", "r²SCAN single point with band energies (4 atoms, 576 k-points, bands at 234 k-points): 12 s on 4 vCPUs (AMD EPYC).", "Together these used 15 vCPU-minutes."]}}